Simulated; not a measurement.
{"material": "amorphous Ca₄₀Al₃₃Si₂₇ oxide", "nominal_atomic_percent": {"Al": 13.55, "Ca": 16.43, "O": 58.93, "Si": 11.09}, "how_its_cells_were_made": "The learned potential PET-MAD-S 1.6 cooled 6 melts of about 100 atoms (starting temperature 3300 to 4000 K) at 73 to 88 K/ps, with its pressure corrected to DFT's, to 45% of their starting temperature, and then to 300 K in a few ps. VASP, in r²SCAN+rVV10 without spin, then relaxed each glass's atoms and volume at 0 K. Springs kept the hot anions from pairing. So fast a quench leaves more disorder than a real glass has, and the composition may really crystallise or unmix.", "cell": "Number 5 of 6. One cell's values scatter about the glass's.", "atoms_in_the_cell": {"Al": 14, "Ca": 16, "O": 59, "Si": 11}, "structure": {"method": "A learned potential's quench, last relaxed in r²SCAN+rVV10 by our DFT code.", "cubic_cell_side_angstrom": 11.016, "positions_angstrom": {"Al": [[0.32, 2.31, 0.46], [5.81, 11.0, 10.97], [0.62, 7.16, 8.01], [9.35, 4.33, 0.88], [8.59, 6.65, 2.86], [2.67, 0.64, 10.09], [3.81, 7.27, 2.02], [2.85, 5.1, 3.78], [6.34, 10.0, 5.91], [10.23, 4.25, 3.75], [10.4, 4.67, 9.28], [7.35, 4.58, 9.98], [9.89, 7.2, 5.23], [2.61, 9.4, 3.7]], "Ca": [[8.49, 9.52, 3.64], [0.87, 4.65, 6.59], [3.27, 10.1, 6.99], [1.31, 1.73, 4.13], [5.58, 4.54, 1.59], [5.94, 6.99, 4.54], [2.39, 4.19, 9.84], [7.97, 1.83, 1.94], [8.4, 4.04, 6.89], [4.83, 1.84, 4.74], [0.29, 1.53, 8.01], [8.85, 7.62, 10.93], [0.57, 6.8, 1.96], [9.25, 9.55, 7.87], [6.41, 1.49, 7.98], [5.17, 4.82, 7.33]], "O": [[10.8, 3.91, 10.86], [4.66, 2.71, 6.97], [9.88, 1.34, 0.4], [1.42, 2.29, 1.85], [6.12, 10.72, 1.73], [3.93, 10.53, 3.3], [10.32, 3.58, 7.93], [4.05, 5.41, 9.14], [6.42, 3.07, 3.33], [5.14, 8.33, 2.31], [3.83, 6.64, 0.42], [0.93, 10.3, 6.95], [8.25, 7.38, 4.63], [1.23, 10.41, 4.19], [2.36, 8.09, 2.58], [6.86, 3.75, 8.55], [2.16, 5.99, 5.1], [0.21, 8.14, 0.37], [10.98, 8.51, 8.87], [3.58, 3.62, 0.8], [10.47, 6.62, 6.75], [4.2, 0.59, 10.91], [10.32, 0.63, 5.58], [3.23, 3.32, 3.52], [6.23, 9.56, 4.2], [7.75, 8.37, 9.02], [9.25, 0.72, 8.75], [9.45, 5.95, 1.41], [7.96, 1.95, 6.31], [1.45, 1.94, 10.19], [8.39, 8.17, 2.03], [3.12, 0.89, 8.36], [4.45, 6.56, 6.16], [7.19, 5.52, 3.03], [8.89, 5.41, 9.72], [5.29, 0.25, 6.27], [3.13, 8.59, 5.18], [6.18, 5.74, 10.65], [9.74, 9.97, 10.5], [2.16, 3.23, 7.71], [1.79, 4.92, 2.32], [7.73, 3.71, 0.47], [4.24, 5.93, 3.12], [2.16, 7.5, 7.29], [0.46, 3.61, 4.73], [8.07, 10.39, 6.03], [8.42, 0.77, 3.84], [5.92, 10.29, 9.3], [2.72, 1.38, 5.83], [6.45, 4.77, 5.47], [10.36, 8.93, 5.19], [10.28, 6.12, 3.82], [5.99, 8.77, 7.09], [9.85, 3.37, 2.27], [8.71, 4.03, 4.6], [5.12, 7.83, 9.4], [0.77, 5.68, 8.94], [1.51, 10.28, 10.18], [7.5, 0.67, 10.81]], "Si": [[7.18, 4.27, 4.13], [0.26, 10.24, 5.51], [9.05, 0.46, 10.33], [4.76, 6.42, 10.14], [3.19, 2.08, 7.21], [3.0, 7.15, 5.95], [8.65, 0.83, 5.42], [0.27, 9.28, 10.3], [2.54, 3.46, 1.99], [5.33, 9.83, 2.83], [6.23, 8.79, 8.71]]}}, "density": {"method": "The volume that VASP's r²SCAN+rVV10 gave after the learned potential's quench.", "known_error": "It was 4% from the measured density (root mean square) in 45 oxide glasses and dense films.", "g_per_cm3": 2.82}, "thermal_conductivity": {"method": "Calculated by the harmonic theory of Allen and Feldman, in r²SCAN+rVV10 without spin, by our plane-wave PAW DFT code. That relaxed the cell's atoms again at its volume, to 0.003 eV/Å, and found its force constants by perturbation theory, at 500 eV and Γ. They were interpolated to 4×4×4 wavevectors, with the long-ranged forces of the Born charges. A mode's diffusivity sums its couplings to the others by the heat flux, and we gave that sum's delta function a Gaussian's standard deviation of 1.3 meV, which is four spacings of the lower half of the modes. The modes have Bose–Einstein statistics, and the structure is frozen at every temperature. Anharmonicity, the long free paths of sound waves, any electrons' heat and a film's interfaces are left out.", "known_error": "It usually reads low, and it failed its check on films. For about 55 bulk oxide glasses at room temperature, it gave a median 0.8 of the measured value, and 0.65 to 1.1 for eight in ten. About a quarter of those were measured as diffusivities, which we multiplied by our own heat capacities. For 19 oxide and nitride films the median was 0.8 too, but that range was 0.5 to 1.6, and it predicted the changes between one laboratory's films no better than assuming none. In–Zn and In–Ga–Zn oxides read 0.45 to 0.75, and no oxide of Hf or Zr could be checked. Other temperatures are nearly unchecked, and the cold values can be much lower still, as Si₃N₄'s was at 100 K.", "at_300_k_w_per_m_k": 0.944, "along_x_y_and_z_at_300_k_w_per_m_k": [0.958, 0.865, 1.01], "by_temperature_w_per_m_k": {"100 K": 0.488, "150 K": 0.676, "200 K": 0.799, "250 K": 0.884, "300 K": 0.944, "400 K": 1.02, "500 K": 1.07, "600 K": 1.1}}, "dielectric_response": {"method": "Perturbation theory in r²SCAN+rVV10 by our DFT code, on a shifted 2×2×2 mesh, with the ions' part from the harmonic modes at Γ. One soft mode can dominate that part in a cell.", "known_error": "These weren't themselves checked against measurements. In 356 oxide cells both constants were a median 2% above those of a method in VASP, whose static constant erred by about 25% against measured oxides. That one was 1.6 to 1.8 times too high for five of nine films with much La or Zr, and only 0.4 to 0.6 of the four highest measured constants, those of Nb₂O₅, SrTa₂O₆, LaLuO₃ and a bismuth borate.", "electronic_dielectric_constant": 2.69, "static_dielectric_constant": 8.7, "mean_born_charges_e": {"Al": 2.58, "Ca": 2.35, "O": -1.81, "Si": 2.99}}, "run_times": ["r²SCAN+rVV10 relaxation, perturbation theory with a field and Allen–Feldman sums in our DFT code (100 atoms): 444 s on 16 vCPUs (AMD EPYC)."]}